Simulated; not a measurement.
{"material": "amorphous Al₂Hf₂O₇ on monolayer MoTe₂", "family": "amorphous insulators on monolayer channels", "design": {"channel": "MoTe2", "host": "Al", "guest": "Hf", "share": 0.5, "nitrogen": 0}, "what": "band alignment of amorphous Al₂Hf₂O₇ and monolayer MoTe₂, as the mean of 16 stacks", "method": "A stack is periodic, with one perfect trigonal prismatic sheet of 12 formula units between the two faces of a film of the insulator. The film was melted and quenched alone by the learned potential PET-MAD, with every mass set to 25 u, and four hydrogens on each face, which extra anions balance (two H₂O in an oxide). Restraints kept it within 21 Å, the anions apart, and each hydrogen on an anion near its face. That potential, with D3's dispersion, laid the sheet on the film and set the stack's height. Then r²SCAN+rVV10 relaxed its atoms for up to about eight steps at Γ, and r²SCAN at one other k-point lined up the sheet and the film's middle by the potentials at their atoms. The insulator's edges are medians over 6 cells of the glass alone, which PET-MAD quenched and r²SCAN relaxed. They are from PBE0 with 1/ε∞ of exact exchange, in one snapshot of PET-MAD's zero-point and 300 K vibrations. The sheet is cut from the 2H crystal, as r²SCAN+rVV10 relaxes that. Its edges are the free sheet's in HSE06, each moved as spin–orbit coupling moves r²SCAN's. The code is our DFT code, but for the crystal, the spin–orbit shifts and the glass's ε∞, which are VASP's. The optical permittivity is from r²SCAN in VASP.", "check_against_measurements": {"summary": "This method failed its check, against 20 barriers for holes by photoemission on MoS₂ and WS₂ of one or more layers. A change of insulator was 1.31 eV off (root mean square), where 0.5 was allowed and predicting no change gives 1.28. The values were 1.0 eV off, and the worst, one each of TiO₂ and ZnO, 2.5 eV. Three changes of channel on silica were 0.95 eV off, against 0.57. Six conduction edges by internal photoemission were from 0.4 eV too low to 1.4 eV too high. These figures are from before hydrogen was tethered to the anions in the melt. The channel's gap, which the barrier for electrons subtracts, is unchecked, as are the density, the permittivity and the bonds.", "properties": {}}, "caveats": ["The barriers rest on the dipoles of the film's faces, which the potential and the assumed amount of hydrogen set, and the standard errors leave that out. The potential feels no long-range field, and nothing keeps a film unpolarised. So a stack's barriers are for the film's middle, between faces whose own can differ by 2 eV. An insulator that is grown on a sheet may meet it quite differently, and its screening of the sheet's gap isn't included.", "A stack has a gap if r²SCAN gives it over 0.3 eV at its one k-point. The others are averaged in, and the mean is unsound if they are the majority.", "By our own rule, a cell is partly crystallised if its cations' strongest Bragg peak is over half a perfect crystal's. Glassy ones have 0.15 to 0.4 of it, and some lie between.", "The hybrid's gaps of these glasses can miss those of real films by about 2 eV either way. Silica's is 9.9 eV against a measured 8.9 (Afanas'ev and Stesmans, 2000).", "The quick quench leaves defects in some films, such as molecules of water, or silicon with under four anions."], "percent_of_stacks_with_a_gap": 100.0, "channel_gap_ev": 1.373, "values": {"electron_barrier_ev": 1.76, "hole_barrier_ev": 3.509, "insulator_gap_ev": 6.642, "density_g_cm3": 6.537, "optical_permittivity": 3.517}, "standard_errors_of_sampling": {"electron_barrier_ev": 0.07, "hole_barrier_ev": 0.077, "insulator_gap_ev": 0.091, "density_g_cm3": 0.043, "optical_permittivity": 0.029}, "standard_deviation_between_stacks_ev": 0.223, "with_the_glass_edges_from": {"r2scan": {"electron_barrier_ev": 1.107, "hole_barrier_ev": 2.261}, "hse06": {"electron_barrier_ev": 1.415, "hole_barrier_ev": 3.027}, "dielectric_dependent_pbe0_at_rest": {"electron_barrier_ev": 1.865, "hole_barrier_ev": 3.639}}, "partly_crystallised_but_counted_with_the_rest": {"stacks": "0 of 16", "cells_of_the_glass": "0 of 6"}, "estimate_for_four_sheets": {"how": "No such stack was calculated. Four free sheets' edges are placed by the potentials at their outermost sheet's atoms, in the monolayer's line-up. They are from a 6×6 k-mesh, which can widen the gap by about 0.1 eV.", "electron_barrier_ev": 1.78, "hole_barrier_ev": 3.502, "channel_gap_ev": 1.36}, "definitions": "The barrier for holes is the channel's valence edge less the insulator's, and that for electrons is the insulator's conduction edge less the channel's. By our own rule, the glass's valence edge passes over one filled level for every 20 anions, which in oxides usually puts it 0.2 to 0.7 eV under the highest, and with nitrogen can put it further. Its conduction edge passes over up to as many empty levels that are spread over fewer than ten atoms.", "run_times": ["r²SCAN and HSE06 on the channel in our DFT code, 2 runs (3 to 12 atoms): 17 to 235 s each on 16 vCPUs (AMD EPYC, Intel Xeon).", "melt, quench and vibrations of the glass with PET-MAD, 6 runs (110 atoms): 1,183 to 3,055 s each on 4 vCPUs (AMD EPYC, Intel Xeon).", "r²SCAN relaxation of the glass in our DFT code, 6 runs (110 atoms): 103 to 421 s each on 16 vCPUs (AMD EPYC, Intel Xeon).", "levels of the glass in our DFT code, once with HSE06 and twice with dielectric-dependent PBE0, 6 runs (110 atoms): 289 to 497 s each on 16 vCPUs (AMD EPYC).", "melt and quench of the film with PET-MAD, 16 runs (166 atoms): 999 to 2,696 s each on 4 vCPUs (AMD EPYC, Intel Xeon).", "relaxation of the sheet on the film with PET-MAD and D3, 16 runs (202 atoms): 389 to 1,817 s each on 4 vCPUs (AMD EPYC, Intel Xeon).", "r²SCAN+rVV10 relaxation of the stack in our DFT code, 16 runs (202 atoms): 135 to 577 s each on 16 vCPUs (AMD EPYC, Intel Xeon)."]}